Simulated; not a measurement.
{"formula": "RhPd2Zn3Ga3", "space_group": "P-62m", "property": "optical response and colour of a metal", "method": {"name": "r²SCAN", "program": "dft", "known_error": "In our tests on 21 metals, its reflectance near 633 nm missed the measured one by 4 percentage points in the median, but by 19 to 28 in copper, TiN and AuAl₂, and in an earlier test by 38 in VN."}, "notes": ["The spectrum is that of independent particles, without local fields or spin–orbit coupling. The free electrons' damping isn't calculated, but taken as 0.1 eV. The transitions between bands are smeared by 0.1 eV, and their lifetimes, which would smooth peaks and dips, are left out.", "A reflectance is a flat surface's at normal incidence, and the colour is that of its mirror reflection in daylight. They and ε are means over polarisations. The film is free-standing and has that mean ε, and the sunlight is AM1.5G. The sphere is far smaller than the wavelength, and a value for a range is a mean over photon energy.", "The lowest plasmon is taken as the first energy at which ε₁ rises through zero with an ε₂ under 2, or under 5 if that zero is sharp. The strongest peak of energy loss can lie far higher. Over 8 eV ε₁ often grazes zero, so the plasmon can be many eV wide, and another zero could have counted. Its energy hasn't been tested against measurement."], "structure": {"cell": {"a": 7.173, "c": 2.961}, "sites": [["Rh", "1a", 0, 0, 0], ["Pd", "2d", "1/3", "2/3", 0.5], ["Zn", "3f", 0.3792, 0, 0], ["Ga", "3g", 0.7132, 0, 0.5]], "relaxed_in": "r²SCAN", "starting_structure": "a calculated one from the Alexandria database"}, "values": {"unscreened_plasma_energy_of_free_electrons_eV": 5.71, "least_unscreened_plasma_energy_over_polarisations_eV": 4.89, "polarisation_of_plasmon_and_onset": "across c", "lowest_plasmon_eV": 15.01, "interband_onset_eV": null, "reflectance_percent": {"450 nm": 50, "550 nm": 60, "633 nm": 59, "650 nm": 60}, "permittivity_at_633_nm": {"ε1": -4.2, "ε2": 16}, "interband_ε2": {"0.5 eV": 96, "0.75 eV": 49, "1 eV": 26, "1.25 eV": 22, "1.5 eV": 18, "2 eV": 16, "3 eV": 13, "5 eV": 8.7}, "plasmonic_quality_−ε1/ε2_at_633_nm": 0.26, "colour_CIELAB": {"L*": 81, "a*": -2, "b*": 9, "C*": 9}, "sunlight_absorbed_by_an_opaque_piece_percent": 34, "daylight_through_a_10_nm_film_percent": 28, "width_of_hyperbolic_range_eV": 0.0, "absorption_of_a_small_sphere_in_water_um2_per_um3": {"400 to 700 nm": 19, "700 to 1350 nm": 4.3}, "mean_interband_ε2_from_800_to_2500_nm": 36}, "ground_state": {"method": "r²SCAN", "program": "dft", "energy_above_hull_meV_per_atom": 88, "magnetic_order": "none"}, "notes_on_the_results": {"notes": ["The free electrons' plasma energy is 5.71 eV (6.1 across c and 4.9 along c). The plasmon is given for light polarised across c, where the crystal conducts best. With the transitions between bands, the lowest plasmon lies at 15.01 eV, where that polarisation's ε₁ rises through zero and ε₂, with the free electrons' part, is 1.1.", "For light polarised across c, the ε₂ of the transitions between bands is already over 1 at 0.3 eV, the lowest energy that is looked at, so no onset is given. A clear window, in which it stays under 1 just above the plasmon, is looked for only where the plasmon lies under 5 eV.", "At 633 nm, by axis, ε is −8.8 + 14i across c and 5.0 + 20i along c. Depending on the polarisation, it reflects 63% across c and 50% along c, a contrast of 13 points.", "The absorption of a small sphere of it in water has no strong, clear peak between 0.5 and 5 eV, but rises to 60 μm² per μm³ by 5 eV. The sphere's plasmon needs ε₁ near −3.5 and a small ε₂.", "From 1.70 eV to 2.26 eV, ε₁ is negative for one polarisation and positive for another, and that is the widest of several such stretches. But to count as hyperbolic it has to be larger in size than ε₂ in both, and no such range is 0.05 eV wide. Within that stretch it comes nearest at 2.00 eV, where ε is −8.6 + 15i across c and 5.4 + 21i along c."]}, "run_times": {"this_property": ["r²SCAN single point with independent-particle optics (9 atoms, 540 k-points, 122 bands, k·p interpolation between the k-points): 2.0 min on 4 vCPUs (AMD EPYC)."]}}